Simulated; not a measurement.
{"formula": "Fe2AuBr8", "space_group": "C2/m", "property": "magnetic ground state among collinear orders", "method": {"name": "r²SCAN+U+rVV10 (U = 2.5 eV on Fe)", "program": "dft", "known_error": "On oxides and halides with a U in our tests, it told rightly whether a magnet has a net moment or is an antiferromagnet in 158 of 184, missed measured ordered moments by 0.3 μB on average, and gave an order to 10 of 11 that really have none. Its competing phases and elements may have used any of our builds. Put on one zero, their energies agreed within 0.13 meV per atom in nine of ten, but about one magnetic run in fifty ended in another state."}, "notes": ["The moments are spins alone, and a site's is that within a sphere whose radius is about 0.4 of its atom's shortest bond.", "A label such as Br2 counts that element's sites, in the structure's order.", "The values with spin–orbit coupling rest on a further run, with no atom moved and the spins started along c. All the others leave it out.", "In our tests on five chlorides and bromides, the gap in r²SCAN with a U was up to 1.5 eV too narrow."], "caution": "Some of these results are doubtful; see the notes after them.", "structure": {"cell": {"a": 13.202, "b": 7.924, "c": 6.411, "beta": 98.6}, "sites": [["Fe", "4i", 0.177, 0, 0.6319], ["Au", "2a", 0, 0, 0], ["Br", "4i", 0.1678, 0, 0.2517], ["Br", "4i", 0.351, 0, 0.7392], ["Br", "8j", 0.0951, 0.2377, 0.7531]], "relaxed_in": "r²SCAN+U+rVV10 (U = 2.5 eV on Fe)", "starting_structure": "a calculated one from the Open Quantum Materials Database"}, "values": {"magnetic_order": "antiferromagnetic", "kind_of_order_is_decided_in_this_method": true, "net_moment_μB_per_formula_unit": 0.0, "site_moments_μB": {"Fe": [3.82, -3.82], "Au": [0.29, -0.29], "Br2": [0.16, -0.16], "Br3": [0.09, -0.09]}, "with_spin_orbit": {"sizes_of_spin_moments_μB": {"Fe": 3.82, "Au": 0.28, "Br": {"from": 0.02, "to": 0.16}}}, "without_it_on_the_same_k_points": {"sizes_of_spin_moments_μB": {"Fe": 3.82, "Au": 0.29, "Br": {"from": 0.02, "to": 0.16}}}, "list_of_orders": [{"order": "the ground state's order (spins opposed in none of the Fe–Fe pairs at 4.72 Å, all at 4.83 Å and none at 6.41 Å)", "energy_meV_per_magnetic_atom": -12.2}, {"order": "spins opposed in none of the Fe–Fe pairs at 4.72 Å, half at 4.83 Å and none at 6.41 Å", "energy_meV_per_magnetic_atom": -7.4}, {"order": "parallel spins on Fe with Au opposed", "energy_meV_per_magnetic_atom": 0}, {"order": "spins opposed in all of the Fe–Fe pairs at 4.72 Å, none at 4.83 Å and all at 6.41 Å", "energy_meV_per_magnetic_atom": 35}]}, "ground_state": {"method": "r²SCAN+U+rVV10", "program": "dft", "energy_above_hull_meV_per_atom": 102}, "notes_on_the_results": {"notes": ["By their coarse meshes of k-points, the list's energies can be several meV off.", "The crystal's relaxation moved far from the starting structure.", "Spins are parallel out to 4.73 Å, and opposed in all of the Fe–Fe pairs at 4.82 Å and in all at 6.24 Å. The spins form alternating (010) layers, 4.0 Å apart.", "This is the lowest state found from 18 collinear starts. The list's distances and energies, per Fe, are from rougher runs with fewer k-points, on the structure relaxed from parallel spins. With the two compared states relaxed and with the full k-points, this state lies 13.5 meV per Fe below the state whose large Fe spins are parallel. The list leaves out further states, from +39 up.", "The electrons with a U may settle in several states, and this is the lowest that a search found in this cell."]}}